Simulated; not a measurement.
{"formula": "TcHICl6", "space_group": "P1", "property": "magnetic ground state among collinear orders", "method": {"name": "r²SCAN+rVV10", "program": "dft", "known_error": "On insulators without a U in our tests, it told rightly whether a magnet has a net moment or is an antiferromagnet in 124 of 135, missed measured ordered moments by 0.4 μB on average, and gave an order to 9 of 22 that really have none. Its competing phases and elements may have used any of our builds. Put on one zero, their energies agreed within 0.13 meV per atom in nine of ten, but about one magnetic run in fifty ended in another state."}, "notes": ["The moments are spins alone, and a site's is that within a sphere whose radius is about 0.4 of its atom's shortest bond. That holds only a third to three quarters of a 4d or 5d ion's spin.", "A label such as Cl1 counts that element's sites, in the structure's order.", "The values with spin–orbit coupling rest on a further run, with no atom moved and the spins started along c. All the others leave it out.", "Without a U, the gap in r²SCAN+rVV10 of a compound with moments on an open d shell can be several times too narrow."], "caution": "Some of these results are doubtful; see the notes after them.", "values": {"magnetic_order": "antiferromagnetic", "kind_of_order_is_decided_in_this_method": true, "net_moment_μB_per_formula_unit": 0.0, "site_moments_μB": {"Tc": [1.86, -1.86], "Cl1": [0.13, -0.13], "Cl2": [0.12, -0.12]}, "with_spin_orbit": {"sizes_of_spin_moments_μB": {"Tc": 1.86}}, "without_it_on_the_same_k_points": {"sizes_of_spin_moments_μB": {"Tc": 1.86}}, "list_of_orders": [{"order": "the ground state's order (spins opposed in 2/3 of the Tc–Tc pairs at 6.14 Å and all at 7.66 Å)", "energy_meV_per_magnetic_atom": -12.7}, {"order": "spins opposed in 2/3 of the Tc–Tc pairs at 6.14 Å and none at 7.66 Å", "energy_meV_per_magnetic_atom": -7.5}, {"order": "spins opposed in none of the Tc–Tc pairs at 6.14 Å and all at 7.66 Å", "energy_meV_per_magnetic_atom": -5.7}, {"order": "parallel spins", "energy_meV_per_magnetic_atom": 0}]}, "structure": {"cell": {"a": 6.127, "b": 6.145, "c": 7.658, "alpha": 87.74, "beta": 84.48, "gamma": 59.97}, "sites": [["Tc", "1a", 0, 0, 0], ["H", "1a", 0.4982, 0.0185, 0.0273], ["I", "1a", 0.829, 0.3233, 0.5044], ["Cl", "1a", 0.0195, 0.7139, 0.8127], ["Cl", "1a", 0.2452, 0.7205, 0.1974], ["Cl", "1a", 0.336, 0.0162, 0.8433], ["Cl", "1a", 0.6249, 0.0199, 0.1694], ["Cl", "1a", 0.6918, 0.341, 0.8318], ["Cl", "1a", 0.9462, 0.3474, 0.1772]], "relaxed_in": "r²SCAN+rVV10", "starting_structure": "a calculated one from the Alexandria database"}, "ground_state": {"method": "r²SCAN+rVV10", "program": "dft", "energy_above_hull_meV_per_atom": 35}, "notes_on_the_results": {"notes": ["By their coarse meshes of k-points, the list's energies can be several meV off.", "Spins are opposed in 2/3 of the Tc–Tc pairs at 6.14 Å and in all at 7.66 Å. The spins form alternating (111) layers, 4.5 Å apart. With its spins parallel, the net moment is 3.00 μB per formula unit, which counts the spin outside the spheres too.", "This is the lowest state found from 13 collinear starts. The list's distances and energies, per Tc, are from rougher runs with fewer k-points, on the structure relaxed from parallel spins. With the two compared states relaxed and with the full k-points, this state lies 12.8 meV per Tc below parallel spins. The list leaves out the state without moments, which lies at +1246."]}}